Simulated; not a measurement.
{"material": "amorphous SiO₂/largely crystalline HfO₂ with an oxide layer of 50% Ca and 50% Zr", "family": "dipole layers between amorphous silica and largely crystalline hafnia", "design": {"dopant": "Zr", "codopant": "Ca", "share": 50}, "added_cations_1e14_per_cm2": {"Ca": 3.63, "Zr": 3.63}, "method": "Learned potentials made this structure. NEP89 quenched the two films, and PET-MAD relaxed them, and then, with every mass set to 25 u, melted the middle of the stack at 5000 K, held it at 3200 K for 4.5 ps, cooled it to 1400 K in 9 ps and then to 100 K, and relaxed it. r²SCAN at 500 eV (PAW, Γ point, dipole correction) then relaxed it for up to 12 steps, towards 0.12 eV/Å. Atoms tagged 0 stayed where the potentials put them, and those tagged 2 moved as one body. The undoped stacks' and crystalline oxides' values were calculated beforehand in the DFT code, with the same PAW files. A threshold shift is the vacuum step of a blank, which is the same stack with a layer of HfO₂, less this stack's.", "check_against_measurements": "This method missed its check: for six elements, differences between mean shifts were 0.32 V off, where 0.25 was allowed and predicting no change gives 0.44. That supports a large change's direction, and not its size. The other quantities are unchecked. No measured shift was compared for Ca. No measured shift was compared for Zr.", "limits": "There is no silicon channel, gate metal or fixed charge, and the layer was put at the interface by hand. The potentials have no explicit long-range electrostatics. PET-MAD's energies favour large dipoles more than r²SCAN's do, so it probably exaggerates differences between layers. The slab's free faces can set its gap. The melt's height is fixed by an assumed volume for each oxide, which the added thickness mostly repeats.", "note": "This is one small glass. Its step scatters from glass to glass by 0.6 to 1.2 V, depending on the layer, so only the mean of many is a prediction. A state's shares are as the DFT code divides it among the atoms, and another division would give other shares.", "zero_of_the_shifts": "The blank only adds HfO₂ to HfO₂, which should shift nothing, yet its vacuum step lies 0.26 ± 0.05 V from that of the stack with no layer, for an unknown cause. So the zero of these shifts is unsure by about that much, and those from the blank were mostly more negative than the measured ones.", "threshold_shift_of_all_cells_V": {"mean": -0.482, "standard_error": 0.075, "cells": 127, "mean_from_the_stack_with_no_layer": -0.213}, "r2SCAN": {"vacuum_step_hafnia_less_silica_eV": -1.29, "slab_gap_eV": 3.825, "highest_filled_state_shares": {"O": 0.94, "Si": 0.04, "Hf": 0.0, "Zr": 0.0, "Ca": 0.02}, "lowest_empty_state_shares": {"O": 0.43, "Si": 0.01, "Hf": 0.39, "Zr": 0.16, "Ca": 0.01}, "threshold_shift_V": -0.138, "largest_force_left_eV_per_angstrom": 0.107, "dopants": {"Ca": {"effective_coordination_number": 4.75, "oxygen_bond_angstrom": 2.36, "share_of_its_oxygens_on_Si": 0.68, "share_of_its_oxygens_on_Hf": 0.42}, "Zr": {"effective_coordination_number": 5.69, "oxygen_bond_angstrom": 2.088, "share_of_its_oxygens_on_Si": 0.29, "share_of_its_oxygens_on_Hf": 0.67}}, "Si_O_Si_bridges": 40, "oxygens_on_one_Si": 16, "O_O_bonds": 0}, "structure_from_the_learned_potentials": {"cell_angstrom": [10.5, 10.5, 29.0], "elements": "O Si Si Si O O O Si O O O Si Si O Si O Si Si Si O Si O O Si O O O Si Si O O O O O Si O O Si O O Si O O O O Si O O Si O O O O Si O Si O O O Si Si O O Si O O O O O O O O O O O O O O O Hf O O O Hf O O O Hf O O Hf O Hf O O O O Hf O O O Hf O O Hf O O Hf Hf Hf O O O Hf O Hf O O O O O Hf Hf Hf Hf O O O Hf Hf O O Hf O O O Hf Hf Hf O Hf O O O Zr Ca Zr Ca O O Zr O O O O O O O Zr O O Ca Ca O", "tags": "00111100000110111001000110100110001110100111110011010100111110001101111012212111111212121221211121122221122121122121221212122111122212221121222111111111111111111111", "positions_angstrom": [[3.377, 3.662, 5.886], [4.443, 4.417, 6.869], [6.918, 6.31, 9.041], [3.198, 1.386, 11.641], [4.71, 8.683, 10.5], [3.3, 7.049, 18.172], [4.053, 10.207, 8.334], [3.452, 9.07, 7.331], [10.32, 10.194, 5.699], [0.429, 7.787, 6.982], [9.6, 4.135, 7.197], [6.798, 2.88, 14.291], [4.881, 10.072, 9.788], [0.727, 4.237, 5.242], [7.0, 2.918, 11.286], [4.381, 0.726, 10.831], [0.498, 7.134, 11.466], [1.226, 7.245, 8.331], [0.24, 4.218, 8.316], [1.84, 6.684, 12.219], [5.361, 7.169, 6.814], [0.87, 9.965, 8.154], [9.397, 2.346, 5.208], [8.486, 8.473, 12.499], [0.409, 1.183, 10.196], [4.699, 8.564, 6.427], [7.926, 1.661, 10.824], [9.644, 3.925, 5.61], [10.428, 0.563, 8.829], [5.446, 3.099, 15.148], [9.033, 10.318, 9.246], [4.219, 6.012, 6.747], [7.773, 5.666, 7.841], [6.551, 6.678, 5.822], [3.189, 6.806, 16.529], [3.443, 2.237, 13.037], [0.052, 3.677, 9.82], [0.819, 9.331, 6.654], [10.362, 1.688, 14.992], [2.749, 7.837, 8.169], [1.814, 3.294, 6.088], [8.053, 6.734, 10.072], [10.013, 5.825, 11.47], [7.877, 6.937, 12.536], [5.73, 3.004, 10.282], [8.544, 4.984, 15.405], [6.019, 4.172, 6.477], [0.948, 5.666, 8.427], [7.802, 0.12, 10.246], [6.425, 10.464, 9.437], [9.992, 1.498, 7.576], [10.104, 8.304, 12.203], [1.41, 1.772, 5.678], [4.748, 4.229, 9.89], [2.364, 9.515, 6.203], [7.235, 5.285, 6.332], [5.946, 8.889, 17.902], [2.497, 2.499, 10.611], [0.927, 7.638, 9.923], [0.871, 2.614, 10.764], [8.396, 5.854, 11.412], [4.112, 3.984, 8.394], [5.928, 7.349, 8.342], [10.37, 1.303, 5.994], [7.839, 4.34, 11.337], [0.679, 2.888, 12.35], [1.483, 3.366, 7.686], [7.863, 9.524, 11.447], [2.068, 0.362, 12.247], [6.392, 2.644, 12.74], [3.726, 4.823, 10.969], [8.346, 4.826, 5.215], [2.401, 0.611, 15.522], [3.364, 5.414, 21.974], [10.363, 0.164, 21.971], [4.982, 0.301, 16.21], [6.863, 7.942, 21.784], [5.176, 9.453, 20.127], [4.714, 6.336, 16.261], [1.664, 5.441, 18.639], [3.622, 4.643, 18.89], [1.492, 4.188, 20.182], [6.341, 4.247, 18.823], [10.364, 3.94, 23.36], [2.153, 3.108, 15.093], [8.612, 2.647, 23.731], [5.108, 6.819, 20.023], [1.613, 1.277, 22.254], [10.282, 6.809, 18.091], [5.113, 7.899, 23.739], [3.364, 3.939, 23.357], [8.238, 9.871, 16.701], [5.115, 1.276, 22.254], [1.61, 1.515, 20.142], [10.164, 4.689, 15.245], [8.597, 6.755, 20.141], [3.362, 2.688, 21.77], [6.788, 8.156, 19.61], [5.061, 1.739, 20.089], [1.617, 5.087, 23.791], [3.363, 0.161, 21.968], [8.614, 6.532, 22.271], [1.613, 2.646, 23.724], [7.628, 1.591, 14.781], [0.511, 3.181, 16.359], [8.614, 10.343, 23.788], [10.364, 5.416, 21.978], [5.201, 5.718, 18.248], [10.363, 9.196, 23.366], [8.59, 5.354, 18.472], [0.164, 9.426, 15.547], [5.114, 2.646, 23.726], [10.356, 2.692, 21.773], [8.894, 0.262, 18.363], [5.114, 5.086, 23.789], [10.216, 8.052, 19.637], [10.355, 7.943, 21.785], [8.611, 7.9, 23.746], [0.258, 9.608, 18.413], [6.862, 2.69, 21.771], [3.12, 9.8, 18.427], [8.613, 1.28, 22.256], [6.994, 2.612, 19.699], [5.116, 6.528, 22.267], [6.865, 3.939, 23.359], [7.03, 6.708, 18.088], [6.979, 1.134, 18.326], [2.026, 5.669, 16.514], [5.117, 0.221, 18.224], [3.364, 9.195, 23.363], [6.866, 5.415, 21.976], [1.615, 10.342, 23.785], [3.564, 8.346, 19.751], [5.112, 10.342, 23.786], [1.611, 7.9, 23.738], [8.615, 5.088, 23.792], [4.007, 1.962, 15.845], [3.16, 2.741, 19.538], [6.864, 9.194, 23.365], [8.489, 9.24, 19.654], [1.614, 6.529, 22.268], [6.864, 0.162, 21.971], [3.361, 7.94, 21.782], [8.782, 1.438, 20.121], [1.521, 1.522, 13.806], [2.509, 4.442, 12.789], [1.682, 9.763, 16.768], [6.83, 8.062, 15.994], [7.68, 4.256, 14.253], [8.68, 3.898, 19.821], [0.039, 2.831, 19.571], [1.604, 7.099, 20.061], [2.531, 8.122, 15.896], [8.211, 9.119, 13.957], [4.12, 2.072, 17.808], [8.086, 4.347, 16.816], [5.828, 5.442, 9.808], [1.788, 2.992, 17.951], [8.947, 0.134, 15.062], [8.45, 6.592, 15.473], [10.42, 4.421, 18.058], [3.451, 7.05, 10.578], [0.164, 7.033, 15.579], [10.003, 1.794, 17.687]]}, "structure_after_r2SCAN": {"cell_angstrom": [10.5, 10.5, 29.0], "elements": "O Si Si Si O O O Si O O O Si Si O Si O Si Si Si O Si O O Si O O O Si Si O O O O O Si O O Si O O Si O O O O Si O O Si O O O O Si O Si O O O Si Si O O Si O O O O O O O O O O O O O O O Hf O O O Hf O O O Hf O O Hf O Hf O O O O Hf O O O Hf O O Hf O O Hf Hf Hf O O O Hf O Hf O O O O O Hf Hf Hf Hf O O O Hf Hf O O Hf O O O Hf Hf Hf O Hf O O O Zr Ca Zr Ca O O Zr O O O O O O O Zr O O Ca Ca O", "tags": "00111100000110111001000110100110001110100111110011010100111110001101111012212111111212121221211121122221122121122121221212122111122212221121222111111111111111111111", "positions_angstrom": [[3.377, 3.662, 5.886], [4.443, 4.417, 6.869], [6.921, 6.317, 9.041], [3.248, 1.444, 11.599], [4.748, 8.712, 10.503], [3.433, 7.372, 18.114], [4.053, 10.207, 8.334], [3.452, 9.07, 7.331], [10.32, 10.194, 5.699], [0.429, 7.787, 6.982], [9.6, 4.135, 7.197], [6.933, 3.106, 14.264], [4.902, 10.09, 9.773], [0.727, 4.237, 5.242], [7.041, 2.986, 11.259], [4.431, 0.754, 10.814], [0.524, 7.207, 11.46], [1.226, 7.245, 8.331], [0.24, 4.218, 8.316], [1.868, 6.789, 12.22], [5.361, 7.169, 6.814], [0.87, 9.965, 8.154], [9.397, 2.346, 5.208], [8.527, 8.56, 12.499], [0.408, 1.195, 10.194], [4.699, 8.564, 6.427], [7.931, 1.697, 10.807], [9.644, 3.925, 5.61], [10.428, 0.563, 8.829], [5.59, 3.38, 15.119], [9.037, 10.325, 9.248], [4.219, 6.012, 6.747], [7.773, 5.666, 7.841], [6.551, 6.678, 5.822], [3.34, 7.104, 16.476], [3.52, 2.344, 12.957], [0.051, 3.683, 9.817], [0.819, 9.331, 6.654], [10.496, 1.907, 14.976], [2.749, 7.837, 8.169], [1.814, 3.294, 6.088], [8.051, 6.777, 10.062], [10.046, 5.897, 11.456], [7.924, 7.02, 12.532], [5.749, 3.047, 10.284], [8.686, 5.225, 15.354], [6.019, 4.172, 6.477], [0.948, 5.666, 8.427], [7.803, 0.154, 10.231], [6.439, 10.488, 9.404], [9.992, 1.498, 7.576], [10.139, 8.385, 12.185], [1.41, 1.772, 5.678], [4.741, 4.25, 9.887], [2.364, 9.515, 6.203], [7.235, 5.285, 6.332], [6.114, 9.214, 17.865], [2.524, 2.477, 10.518], [0.934, 7.672, 9.91], [0.909, 2.631, 10.735], [8.429, 5.922, 11.406], [4.112, 3.984, 8.394], [5.928, 7.349, 8.342], [10.37, 1.303, 5.994], [7.892, 4.403, 11.28], [0.759, 2.947, 12.316], [1.483, 3.366, 7.686], [7.857, 9.566, 11.436], [2.134, 0.44, 12.275], [6.484, 2.789, 12.742], [3.695, 4.844, 10.941], [8.346, 4.826, 5.215], [2.542, 0.894, 15.568], [3.507, 5.787, 21.939], [10.506, 0.536, 21.936], [5.126, 0.602, 16.183], [7.005, 8.315, 21.749], [5.318, 9.781, 20.078], [4.874, 6.644, 16.23], [1.803, 5.771, 18.59], [3.764, 4.966, 18.838], [1.631, 4.521, 20.116], [6.484, 4.574, 18.788], [10.506, 4.313, 23.325], [2.276, 3.346, 14.991], [8.755, 3.02, 23.696], [5.248, 7.153, 19.98], [1.756, 1.65, 22.219], [10.433, 7.127, 18.046], [5.255, 8.272, 23.704], [3.507, 4.312, 23.322], [8.404, 10.156, 16.667], [5.258, 1.649, 22.219], [1.754, 1.854, 20.107], [10.305, 4.929, 15.199], [8.744, 7.079, 20.096], [3.505, 3.061, 21.735], [6.94, 8.48, 19.571], [5.204, 2.078, 20.059], [1.76, 5.46, 23.756], [3.506, 0.534, 21.933], [8.756, 6.905, 22.236], [1.755, 3.019, 23.689], [7.757, 1.818, 14.768], [0.66, 3.427, 16.31], [8.756, 10.716, 23.753], [10.507, 5.789, 21.943], [5.348, 6.038, 18.218], [10.505, 9.569, 23.331], [8.748, 5.666, 18.412], [0.321, 9.69, 15.47], [5.256, 3.018, 23.691], [10.499, 3.065, 21.738], [9.021, 0.585, 18.331], [5.257, 5.459, 23.754], [10.355, 8.37, 19.596], [10.497, 8.316, 21.75], [8.753, 8.273, 23.711], [0.386, 9.911, 18.379], [7.005, 3.063, 21.736], [3.266, 10.108, 18.373], [8.756, 1.652, 22.221], [7.134, 2.947, 19.661], [5.258, 6.901, 22.232], [7.008, 4.312, 23.324], [7.181, 7.022, 18.046], [7.125, 1.462, 18.295], [2.183, 5.959, 16.465], [5.265, 0.541, 18.194], [3.506, 9.568, 23.328], [7.008, 5.788, 21.941], [1.757, 10.715, 23.75], [3.713, 8.668, 19.707], [5.255, 10.714, 23.75], [1.753, 8.273, 23.703], [8.758, 5.461, 23.757], [4.148, 2.25, 15.826], [3.304, 3.073, 19.486], [7.006, 9.567, 23.33], [8.633, 9.564, 19.618], [1.756, 6.902, 22.233], [7.007, 0.534, 21.936], [3.504, 8.312, 21.747], [8.93, 1.771, 20.081], [1.653, 1.647, 13.81], [2.506, 4.562, 12.806], [1.799, 10.025, 16.76], [6.978, 8.325, 15.971], [7.838, 4.469, 14.2], [8.824, 4.229, 19.767], [0.179, 3.152, 19.522], [1.749, 7.431, 20.022], [2.661, 8.411, 15.845], [8.316, 9.281, 13.937], [4.294, 2.395, 17.776], [8.222, 4.62, 16.78], [5.816, 5.473, 9.82], [1.952, 3.275, 17.883], [9.073, 0.353, 14.995], [8.607, 6.833, 15.425], [10.58, 4.72, 17.994], [3.479, 7.082, 10.553], [0.319, 7.295, 15.496], [10.156, 2.093, 17.668]]}, "run_times": ["melt and quench of 2 cells with the learned potential PET-MAD, 64 runs (164 atoms): 1,963 to 5,732 s each on 4 vCPUs (AMD EPYC, Intel Xeon).", "r²SCAN relaxation, 127 runs (164 atoms): 104 to 916 s each on 16 vCPUs (AMD EPYC, Intel Xeon).", "HSE06 single point, 4 runs (164 atoms): 477 to 692 s each on 16 vCPUs (AMD EPYC, Intel Xeon)."]}